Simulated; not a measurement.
{"material": "amorphous Al₀.₈Ca₀.₂O₁.₄ on GaN", "family": "amorphous insulators on GaN and silicon carbide", "design": {"channel": "GaN", "host": "Al", "guest": "Ca", "share": 0.2, "nitrogen": 0}, "what": "one periodic stack of amorphous Al₀.₈Ca₀.₂O₁.₄ and GaN(0001), with two interfaces", "formula": "Al44Ca11Ga120H18N120O86", "method": "Quenched from the melt with the learned potential PET-MAD, and partly relaxed in r²SCAN with the channel's inner planes held. The barriers use this stack's line-up, HSE06 edges for the channel, and dielectric-dependent PBE0 edges for the vibrating glass. The channel is two mirrored halves, whose backs are capped with hydrogen and face each other across a gap.", "check_against_measurements": {"summary": "Barriers for holes were compared with 18 photoemission values from three groups, mostly of simple oxides on GaN. A change of insulator within one group's values was 0.63 eV off, against 1.03 eV for predicting no change, but among the metal oxides alone it was hardly better than predicting no change. Barriers for electrons failed the same check (1.6 eV off, no better than no change), and oxynitrides, the interface's own dipole and the other properties are unchecked.", "properties": {"barrier for holes": {"bar": "missed, with an error in a change of 0.63 eV, where 0.5 was allowed and predicting no change gives 1.03", "least_change_taken_as_resolved": "0.65 eV"}}, "failed": {"barrier for electrons": "an error in a change of 1.63 eV, against a bar of 0.50 and 1.60 for predicting no change"}}, "known_limit": "Against 12 measured cases on GaN and SiC, ten of this method's conduction edges were within about 0.8 eV, as often high as low. MgO's was about 3 eV too low, and that of an oxide of Al and Ti 1.5 eV too high. So a change in the barrier for electrons between insulators was no better than predicting none.", "caveats": ["By our own rule, a cell is partly crystallised if its cations' strongest Bragg peak is over half a perfect crystal's. Glassy ones have 0.15 to 0.4 of it, and some lie between.", "The hybrid's gaps of these glasses can miss those of real films by about 2 eV either way. Silica's is 9.9 eV against a measured 8.9 (Afanas'ev and Stesmans, 2000), and MgO's barriers on GaN are 2.3 eV for holes and 0.1 for electrons, against a measured 1.2 and 2.8 (Supardan and colleagues, 2019)."], "against_photoemission": "This very pair wasn't compared. In the check's Al₂O₃ on GaN, the insulator's conduction edge over the channel's valence edge is 0.13 eV above the median of 3 series of measurements (whose values span 0.8 eV), and the barrier for holes is within 0.1 eV of the median of 2 series of measurements (whose values span 0.8 eV). This design may miss by another amount.", "quench_ps": 13.8, "partly_crystallised": false, "strongest_bragg_peak_of_the_cations": 0.2, "barriers_ev": {"electrons": 2.686, "holes": 1.143}, "r2scan_gap_at_one_k_point_ev": 1.66, "largest_force_left_ev_angstrom": 0.054, "structure_from_learned_potential": {"lattice_angstrom": [[9.567, 5.524, 0.0], [-9.567, 5.524, 0.0], [0.0, 0.0, 48.868]], "sites_fractional": [["Ga", 0.9928, 0.4985, 0.5757], ["Ga", 0.1679, 0.8321, 0.5724], ["Ga", 0.008, 0.0043, 0.5737], ["Ga", 0.1631, 0.3314, 0.5767], ["Ga", 0.3286, 0.6646, 0.5736], ["Ga", 0.3356, 0.17, 0.5741], ["Ga", 0.4971, 0.5012, 0.5717], ["Ga", 0.6657, 0.8365, 0.5722], ["Ga", 0.4937, 0.9985, 0.5726], ["Ga", 0.6663, 0.3304, 0.5732], ["Ga", 0.8311, 0.6659, 0.5725], ["Ga", 0.8316, 0.1643, 0.5747], ["N", 0.1615, 0.6612, 0.5608], ["N", 0.3301, 0.0025, 0.5601], ["N", 0.1697, 0.1713, 0.5608], ["N", 0.3274, 0.4967, 0.561], ["N", 0.4963, 0.8329, 0.5602], ["N", 0.503, 0.3356, 0.5609], ["N", 0.6658, 0.6687, 0.5605], ["N", 0.8376, 0.0011, 0.5616], ["N", 0.6659, 0.1649, 0.5607], ["N", 0.8285, 0.4981, 0.5605], ["N", 0.9987, 0.8332, 0.5606], ["N", 0.9973, 0.3324, 0.5625], ["Ga", 0.1657, 0.6653, 0.521], ["Ga", 0.3328, 0.0007, 0.5205], ["Ga", 0.1673, 0.1679, 0.5211], ["Ga", 0.3313, 0.4989, 0.5211], ["Ga", 0.499, 0.833, 0.5205], ["Ga", 0.5005, 0.3332, 0.5207], ["Ga", 0.6669, 0.667, 0.5204], ["Ga", 0.8346, 0.0008, 0.5211], ["Ga", 0.667, 0.1666, 0.5208], ["Ga", 0.8331, 0.4995, 0.5208], ["Ga", 0.0, 0.8338, 0.5208], ["Ga", 0.0002, 0.3334, 0.5219], ["N", 0.0, 0.5, 0.5079], ["N", 0.1667, 0.8333, 0.5079], ["N", 0.0, 0.0, 0.5079], ["N", 0.1667, 0.3333, 0.5079], ["N", 0.3333, 0.6667, 0.5079], ["N", 0.3333, 0.1667, 0.5079], ["N", 0.5, 0.5, 0.5079], ["N", 0.6667, 0.8333, 0.5079], ["N", 0.5, 0.0, 0.5079], ["N", 0.6667, 0.3333, 0.5079], ["N", 0.8333, 0.6667, 0.5079], ["N", 0.8333, 0.1667, 0.5079], ["Ga", 0.0, 0.5, 0.4679], ["Ga", 0.1667, 0.8333, 0.4679], ["Ga", 0.0, 0.0, 0.4679], ["Ga", 0.1667, 0.3333, 0.4679], ["Ga", 0.3333, 0.6667, 0.4679], ["Ga", 0.3333, 0.1667, 0.4679], ["Ga", 0.5, 0.5, 0.4679], ["Ga", 0.6667, 0.8333, 0.4679], ["Ga", 0.5, 0.0, 0.4679], ["Ga", 0.6667, 0.3333, 0.4679], ["Ga", 0.8333, 0.6667, 0.4679], ["Ga", 0.8333, 0.1667, 0.4679], ["N", 0.1667, 0.6667, 0.4548], ["N", 0.3333, 1.0, 0.4548], ["N", 0.1667, 0.1667, 0.4548], ["N", 0.3333, 0.5, 0.4548], ["N", 0.5, 0.8333, 0.4548], ["N", 0.5, 0.3333, 0.4548], ["N", 0.6667, 0.6667, 0.4548], ["N", 0.8333, 1.0, 0.4548], ["N", 0.6667, 0.1667, 0.4548], ["N", 0.8333, 0.5, 0.4548], ["N", 0.0, 0.8333, 0.4548], ["N", 1.0, 0.3333, 0.4548], ["Ga", 0.1667, 0.6667, 0.4147], ["Ga", 0.3333, 1.0, 0.4147], ["Ga", 0.1667, 0.1667, 0.4147], ["Ga", 0.3333, 0.5, 0.4147], ["Ga", 0.5, 0.8333, 0.4147], ["Ga", 0.5, 0.3333, 0.4147], ["Ga", 0.6667, 0.6667, 0.4147], ["Ga", 0.8333, 1.0, 0.4147], ["Ga", 0.6667, 0.1667, 0.4147], ["Ga", 0.8333, 0.5, 0.4147], ["Ga", 0.0, 0.8333, 0.4147], ["Ga", 1.0, 0.3333, 0.4147], ["N", 0.0, 0.5, 0.4016], ["N", 0.1667, 0.8333, 0.4016], ["N", 0.0, 0.0, 0.4016], ["N", 0.1667, 0.3333, 0.4016], ["N", 0.3333, 0.6667, 0.4016], ["N", 0.3333, 0.1667, 0.4016], ["N", 0.5, 0.5, 0.4016], ["N", 0.6667, 0.8333, 0.4016], ["N", 0.5, 0.0, 0.4016], ["N", 0.6667, 0.3333, 0.4016], ["N", 0.8333, 0.6667, 0.4016], ["N", 0.8333, 0.1667, 0.4016], ["Ga", 0.0, 0.5, 0.3616], ["Ga", 0.1667, 0.8333, 0.3616], ["Ga", 0.0, 0.0, 0.3616], ["Ga", 0.1667, 0.3333, 0.3616], ["Ga", 0.3333, 0.6667, 0.3616], ["Ga", 0.3333, 0.1667, 0.3616], ["Ga", 0.5, 0.5, 0.3616], ["Ga", 0.6667, 0.8333, 0.3616], ["Ga", 0.5, 0.0, 0.3616], ["Ga", 0.6667, 0.3333, 0.3616], ["Ga", 0.8333, 0.6667, 0.3616], ["Ga", 0.8333, 0.1667, 0.3616], ["N", 0.1667, 0.6667, 0.3485], ["N", 0.3333, 1.0, 0.3485], ["N", 0.1667, 0.1667, 0.3485], ["N", 0.3333, 0.5, 0.3485], ["N", 0.5, 0.8333, 0.3485], ["N", 0.5, 0.3333, 0.3485], ["N", 0.6667, 0.6667, 0.3485], ["N", 0.8333, 1.0, 0.3485], ["N", 0.6667, 0.1667, 0.3485], ["N", 0.8333, 0.5, 0.3485], ["N", 0.0, 0.8333, 0.3485], ["N", 1.0, 0.3333, 0.3485], ["H", 0.3333, 1.0, 0.3276], ["H", 0.1667, 0.1667, 0.3276], ["H", 0.3333, 0.5, 0.3276], ["H", 0.5, 0.8333, 0.3276], ["H", 0.6667, 0.6667, 0.3276], ["H", 0.6667, 0.1667, 0.3276], ["H", 0.8333, 0.5, 0.3276], ["H", 0.0, 0.8333, 0.3276], ["H", 1.0, 0.3333, 0.3276], ["Ga", 0.0064, 0.5091, 0.9977], ["Ga", 0.1687, 0.838, 0.007], ["Ga", 0.0079, 0.0125, 0.9963], ["Ga", 0.1752, 0.3585, 0.0009], ["Ga", 0.3263, 0.6505, 0.0012], ["Ga", 0.3399, 0.1763, 0.9994], ["Ga", 0.5029, 0.5042, 0.0011], ["Ga", 0.6643, 0.8363, 0.9996], ["Ga", 0.5062, 0.006, 0.9986], ["Ga", 0.6745, 0.3416, 0.0021], ["Ga", 0.8285, 0.6722, 0.9992], ["Ga", 0.836, 0.168, 0.9976], ["N", 0.1692, 0.6722, 0.0138], ["N", 0.3376, 0.0054, 0.0127], ["N", 0.1724, 0.1803, 0.0111], ["N", 0.3431, 0.5024, 0.0173], ["N", 0.4928, 0.8316, 0.0114], ["N", 0.5056, 0.338, 0.0137], ["N", 0.6691, 0.6749, 0.014], ["N", 0.8364, 0.0017, 0.0118], ["N", 0.6721, 0.1706, 0.0131], ["N", 0.8387, 0.5107, 0.0133], ["N", 0.001, 0.8407, 0.0111], ["N", 0.9958, 0.3363, 0.0121], ["Ga", 0.1665, 0.6651, 0.0539], ["Ga", 0.3363, 0.0027, 0.0536], ["Ga", 0.1675, 0.1689, 0.052], ["Ga", 0.3345, 0.4998, 0.0552], ["Ga", 0.499, 0.8327, 0.0524], ["Ga", 0.5007, 0.3345, 0.0533], ["Ga", 0.6665, 0.6675, 0.0533], ["Ga", 0.8339, 0.0005, 0.0521], ["Ga", 0.6684, 0.1674, 0.0529], ["Ga", 0.8345, 0.5017, 0.0529], ["Ga", 0.9975, 0.8342, 0.053], ["Ga", 0.9985, 0.3331, 0.0524], ["N", 0.0, 0.5, 0.0662], ["N", 0.1667, 0.8333, 0.0662], ["N", 0.0, 0.0, 0.0662], ["N", 0.1667, 0.3333, 0.0662], ["N", 0.3333, 0.6667, 0.0662], ["N", 0.3333, 0.1667, 0.0662], ["N", 0.5, 0.5, 0.0662], ["N", 0.6667, 0.8333, 0.0662], ["N", 0.5, 0.0, 0.0662], ["N", 0.6667, 0.3333, 0.0662], ["N", 0.8333, 0.6667, 0.0662], ["N", 0.8333, 0.1667, 0.0662], ["Ga", 0.0, 0.5, 0.1063], ["Ga", 0.1667, 0.8333, 0.1063], ["Ga", 0.0, 0.0, 0.1063], ["Ga", 0.1667, 0.3333, 0.1063], ["Ga", 0.3333, 0.6667, 0.1063], ["Ga", 0.3333, 0.1667, 0.1063], ["Ga", 0.5, 0.5, 0.1063], ["Ga", 0.6667, 0.8333, 0.1063], ["Ga", 0.5, 0.0, 0.1063], ["Ga", 0.6667, 0.3333, 0.1063], ["Ga", 0.8333, 0.6667, 0.1063], ["Ga", 0.8333, 0.1667, 0.1063], ["N", 0.1667, 0.6667, 0.1194], ["N", 0.3333, 1.0, 0.1194], ["N", 0.1667, 0.1667, 0.1194], ["N", 0.3333, 0.5, 0.1194], ["N", 0.5, 0.8333, 0.1194], ["N", 0.5, 0.3333, 0.1194], ["N", 0.6667, 0.6667, 0.1194], ["N", 0.8333, 1.0, 0.1194], ["N", 0.6667, 0.1667, 0.1194], ["N", 0.8333, 0.5, 0.1194], ["N", 0.0, 0.8333, 0.1194], ["N", 1.0, 0.3333, 0.1194], ["Ga", 0.1667, 0.6667, 0.1594], ["Ga", 0.3333, 1.0, 0.1594], ["Ga", 0.1667, 0.1667, 0.1594], ["Ga", 0.3333, 0.5, 0.1594], ["Ga", 0.5, 0.8333, 0.1594], ["Ga", 0.5, 0.3333, 0.1594], ["Ga", 0.6667, 0.6667, 0.1594], ["Ga", 0.8333, 1.0, 0.1594], ["Ga", 0.6667, 0.1667, 0.1594], ["Ga", 0.8333, 0.5, 0.1594], ["Ga", 0.0, 0.8333, 0.1594], ["Ga", 1.0, 0.3333, 0.1594], ["N", 0.0, 0.5, 0.1725], ["N", 0.1667, 0.8333, 0.1725], ["N", 0.0, 0.0, 0.1725], ["N", 0.1667, 0.3333, 0.1725], ["N", 0.3333, 0.6667, 0.1725], ["N", 0.3333, 0.1667, 0.1725], ["N", 0.5, 0.5, 0.1725], ["N", 0.6667, 0.8333, 0.1725], ["N", 0.5, 0.0, 0.1725], ["N", 0.6667, 0.3333, 0.1725], ["N", 0.8333, 0.6667, 0.1725], ["N", 0.8333, 0.1667, 0.1725], ["Ga", 0.0, 0.5, 0.2126], ["Ga", 0.1667, 0.8333, 0.2126], ["Ga", 0.0, 0.0, 0.2126], ["Ga", 0.1667, 0.3333, 0.2126], ["Ga", 0.3333, 0.6667, 0.2126], ["Ga", 0.3333, 0.1667, 0.2126], ["Ga", 0.5, 0.5, 0.2126], ["Ga", 0.6667, 0.8333, 0.2126], ["Ga", 0.5, 0.0, 0.2126], ["Ga", 0.6667, 0.3333, 0.2126], ["Ga", 0.8333, 0.6667, 0.2126], ["Ga", 0.8333, 0.1667, 0.2126], ["N", 0.1667, 0.6667, 0.2257], ["N", 0.3333, 1.0, 0.2257], ["N", 0.1667, 0.1667, 0.2257], ["N", 0.3333, 0.5, 0.2257], ["N", 0.5, 0.8333, 0.2257], ["N", 0.5, 0.3333, 0.2257], ["N", 0.6667, 0.6667, 0.2257], ["N", 0.8333, 1.0, 0.2257], ["N", 0.6667, 0.1667, 0.2257], ["N", 0.8333, 0.5, 0.2257], ["N", 0.0, 0.8333, 0.2257], ["N", 1.0, 0.3333, 0.2257], ["H", 0.3333, 1.0, 0.2466], ["H", 0.1667, 0.1667, 0.2466], ["H", 0.3333, 0.5, 0.2466], ["H", 0.5, 0.8333, 0.2466], ["H", 0.6667, 0.6667, 0.2466], ["H", 0.6667, 0.1667, 0.2466], ["H", 0.8333, 0.5, 0.2466], ["H", 0.0, 0.8333, 0.2466], ["H", 1.0, 0.3333, 0.2466], ["Al", 0.8392, 0.7731, 0.8314], ["O", 0.0503, 0.5395, 0.7687], ["O", 0.3051, 0.9656, 0.9009], ["O", 0.5869, 0.9917, 0.9117], ["O", 0.3425, 0.6664, 0.6113], ["Al", 0.9561, 0.0993, 0.938], ["O", 0.9685, 0.7323, 0.7527], ["O", 0.3721, 0.1233, 0.6942], ["O", 0.9962, 0.7638, 0.821], ["O", 0.6148, 0.109, 0.7114], ["Ca", 0.0303, 0.2298, 0.7103], ["Al", 0.0549, 0.6404, 0.742], ["Al", 0.9223, 0.7991, 0.7229], ["O", 0.2292, 0.4839, 0.7968], ["O", 0.2999, 0.2652, 0.7827], ["O", 0.3448, 0.6014, 0.7021], ["O", 0.2635, 0.3036, 0.7103], ["O", 0.9443, 0.966, 0.7049], ["Al", 0.5897, 0.4689, 0.8223], ["O", 0.0081, 0.1545, 0.807], ["Al", 0.494, 0.0664, 0.8981], ["O", 0.8317, 0.0911, 0.7333], ["O", 0.7996, 0.406, 0.8674], ["O", 0.3075, 0.706, 0.9064], ["O", 0.8385, 0.6762, 0.695], ["O", 0.4981, 0.5196, 0.6099], ["O", 0.6481, 0.4796, 0.6481], ["Al", 0.6786, 0.9931, 0.9414], ["O", 0.1417, 0.3025, 0.6144], ["O", 0.159, 0.6692, 0.669], ["Al", 0.2799, 0.9372, 0.7134], ["Ca", 0.3261, 0.834, 0.6381], ["O", 0.8077, 0.7851, 0.7963], ["O", 0.5934, 0.3785, 0.7911], ["Al", 0.1847, 0.6165, 0.7918], ["O", 0.4847, 0.5286, 0.9655], ["Ca", 0.6182, 0.7472, 0.7726], ["O", 0.0989, 0.2153, 0.917], ["O", 0.7145, 0.608, 0.8433], ["Ca", 0.2445, 0.1169, 0.9262], ["O", 0.7744, 0.6507, 0.9611], ["Al", 0.1436, 0.1233, 0.7977], ["O", 0.0585, 0.6708, 0.8779], ["O", 0.6451, 0.8287, 0.6101], ["O", 0.9795, 0.5572, 0.9628], ["Al", 0.7314, 0.971, 0.6341], ["Al", 0.4398, 0.243, 0.7712], ["Ca", 0.6959, 0.9207, 0.8791], ["Al", 0.6384, 0.145, 0.6238], ["O", 0.4842, 0.3138, 0.7375], ["O", 0.7705, 0.7949, 0.7388], ["O", 0.3527, 0.3259, 0.6547], ["Al", 0.8173, 0.5218, 0.9493], ["O", 0.4363, 0.5276, 0.7546], ["Al", 0.4203, 0.6384, 0.8957], ["O", 0.5538, 0.1051, 0.8641], ["O", 0.8765, 0.9265, 0.8497], ["Al", 0.9787, 0.9491, 0.6702], ["O", 0.5728, 0.947, 0.7626], ["O", 0.5185, 0.218, 0.9155], ["Al", 0.423, 0.4322, 0.7253], ["O", 0.4997, 0.7299, 0.866], ["Al", 0.4847, 0.3797, 0.6306], ["O", 0.1323, 0.1117, 0.6634], ["Al", 0.7823, 0.9292, 0.7193], ["Ca", 0.3579, 0.0645, 0.8379], ["O", 0.161, 0.8221, 0.6096], ["Al", 0.6547, 0.2559, 0.7912], ["Ca", 0.9835, 0.3379, 0.8172], ["O", 0.8454, 0.9552, 0.6538], ["O", 0.3784, 0.1694, 0.9634], ["O", 0.0312, 0.241, 0.8597], ["O", 0.5651, 0.6403, 0.9136], ["Al", 0.8098, 0.4998, 0.6287], ["O", 0.8565, 0.6688, 0.6106], ["Al", 0.0074, 0.69, 0.6807], ["Al", 0.688, 0.5208, 0.684], ["O", 0.4654, 0.1128, 0.7908], ["O", 0.8416, 0.1384, 0.9598], ["O", 0.5504, 0.5408, 0.6993], ["Al", 0.8612, 0.4082, 0.6914], ["Ca", 0.0766, 0.4502, 0.6447], ["O", 0.3063, 0.7934, 0.7876], ["Al", 0.5666, 0.9755, 0.6875], ["O", 0.6806, 0.3641, 0.6977], ["O", 0.9789, 0.5548, 0.7109], ["Al", 0.2666, 0.6995, 0.6982], ["O", 0.8272, 0.53, 0.9143], ["Al", 0.0162, 0.0968, 0.8415], ["O", 0.9492, 0.4786, 0.6121], ["Al", 0.0147, 0.8284, 0.6206], ["Ca", 0.1494, 0.5547, 0.9362], ["Al", 0.3544, 0.4483, 0.7852], ["O", 0.1048, 0.9803, 0.7783], ["O", 0.2021, 0.5067, 0.9759], ["O", 0.7808, 0.1242, 0.6119], ["O", 0.0969, 0.8534, 0.7043], ["Al", 0.4967, 0.6704, 0.6227], ["O", 0.1752, 0.0993, 0.833], ["Ca", 0.6438, 0.4876, 0.8854], ["Al", 0.5131, 0.6762, 0.6898], ["O", 0.7072, 0.2492, 0.7585], ["Al", 0.619, 0.666, 0.948], ["O", 0.4778, 0.5294, 0.8114], ["O", 0.513, 0.7159, 0.656], ["O", 0.3825, 0.0345, 0.7422], ["O", 0.0427, 0.0369, 0.9594], ["Al", 0.2451, 0.7982, 0.8864], ["O", 0.7446, 0.2554, 0.8195], ["O", 0.3528, 0.2191, 0.611], ["O", 0.8103, 0.9812, 0.9198], ["O", 0.2666, 0.8416, 0.8509], ["O", 0.0548, 0.0048, 0.611], ["Al", 0.5404, 0.1992, 0.9501], ["O", 0.685, 0.3549, 0.9634], ["O", 0.6225, 0.8602, 0.7008], ["Al", 0.1092, 0.3315, 0.8903], ["O", 0.5426, 0.328, 0.8454], ["O", 0.2286, 0.7566, 0.729], ["O", 0.4831, 0.0182, 0.6096], ["Al", 0.4155, 0.9475, 0.7705], ["Al", 0.0965, 0.7135, 0.8414], ["O", 0.9428, 0.3168, 0.6814], ["O", 0.6664, 0.3173, 0.6138], ["O", 0.8856, 0.5193, 0.6619], ["Al", 0.9295, 0.5, 0.8903], ["Al", 0.9729, 0.8134, 0.785], ["O", 0.2877, 0.4658, 0.8848], ["O", 0.0214, 0.4195, 0.9022], ["Al", 0.5306, 0.2122, 0.7157], ["O", 0.6418, 0.8309, 0.9613], ["O", 0.5563, 0.0506, 0.9619], ["Al", 0.6675, 0.2695, 0.8503], ["Ca", 0.3325, 0.5733, 0.8407], ["O", 0.3822, 0.8847, 0.6881], ["O", 0.1131, 0.581, 0.8259], ["Al", 0.6872, 0.0988, 0.7443], ["Al", 0.1907, 0.1853, 0.6289], ["O", 0.0105, 0.8196, 0.6557], ["Al", 0.288, 0.2149, 0.6831], ["O", 0.6275, 0.0351, 0.6535]]}, "structure_after_r2scan": {"lattice_angstrom": [[9.567, 5.524, 0.0], [-9.567, 5.524, 0.0], [0.0, 0.0, 48.868]], "sites_fractional": [["Ga", 0.9935, 0.4967, 0.5759], ["Ga", 0.1681, 0.8303, 0.5727], ["Ga", 0.0088, 0.0025, 0.574], ["Ga", 0.1633, 0.3291, 0.5771], ["Ga", 0.329, 0.6631, 0.5739], ["Ga", 0.3359, 0.1688, 0.5744], ["Ga", 0.4973, 0.4992, 0.5721], ["Ga", 0.6656, 0.8347, 0.5728], ["Ga", 0.4938, 0.9969, 0.573], ["Ga", 0.6668, 0.3285, 0.5736], ["Ga", 0.8315, 0.6638, 0.5729], ["Ga", 0.8318, 0.1625, 0.5749], ["N", 0.1622, 0.66, 0.561], ["N", 0.3305, 0.0012, 0.5603], ["N", 0.17, 0.1695, 0.5609], ["N", 0.3278, 0.495, 0.5612], ["N", 0.4969, 0.8318, 0.5604], ["N", 0.5036, 0.3343, 0.561], ["N", 0.666, 0.6673, 0.5607], ["N", 0.8376, 0.9992, 0.5619], ["N", 0.6661, 0.1633, 0.5608], ["N", 0.8289, 0.4963, 0.5606], ["N", 0.9989, 0.8312, 0.5606], ["N", 0.9977, 0.3304, 0.5626], ["Ga", 0.1658, 0.6651, 0.5212], ["Ga", 0.3329, 0.0006, 0.5207], ["Ga", 0.1674, 0.1679, 0.5213], ["Ga", 0.3313, 0.4987, 0.5213], ["Ga", 0.4991, 0.833, 0.5208], ["Ga", 0.5007, 0.3331, 0.5209], ["Ga", 0.667, 0.6669, 0.5207], ["Ga", 0.8346, 0.0005, 0.5214], ["Ga", 0.6669, 0.1664, 0.521], ["Ga", 0.8331, 0.4993, 0.5209], ["Ga", 1.0, 0.8335, 0.5209], ["Ga", 0.0003, 0.3332, 0.5221], ["N", 0.0, 0.5, 0.5079], ["N", 0.1667, 0.8333, 0.5079], ["N", 0.0, 0.0, 0.5079], ["N", 0.1667, 0.3333, 0.5079], ["N", 0.3333, 0.6667, 0.5079], ["N", 0.3333, 0.1667, 0.5079], ["N", 0.5, 0.5, 0.5079], ["N", 0.6667, 0.8333, 0.5079], ["N", 0.5, 0.0, 0.5079], ["N", 0.6667, 0.3333, 0.5079], ["N", 0.8333, 0.6667, 0.5079], ["N", 0.8333, 0.1667, 0.5079], ["Ga", 0.0, 0.5, 0.4679], ["Ga", 0.1667, 0.8333, 0.4679], ["Ga", 0.0, 0.0, 0.4679], ["Ga", 0.1667, 0.3333, 0.4679], ["Ga", 0.3333, 0.6667, 0.4679], ["Ga", 0.3333, 0.1667, 0.4679], ["Ga", 0.5, 0.5, 0.4679], ["Ga", 0.6667, 0.8333, 0.4679], ["Ga", 0.5, 0.0, 0.4679], ["Ga", 0.6667, 0.3333, 0.4679], ["Ga", 0.8333, 0.6667, 0.4679], ["Ga", 0.8333, 0.1667, 0.4679], ["N", 0.1667, 0.6667, 0.4548], ["N", 0.3333, 1.0, 0.4548], ["N", 0.1667, 0.1667, 0.4548], ["N", 0.3333, 0.5, 0.4548], ["N", 0.5, 0.8333, 0.4548], ["N", 0.5, 0.3333, 0.4548], ["N", 0.6667, 0.6667, 0.4548], ["N", 0.8333, 1.0, 0.4548], ["N", 0.6667, 0.1667, 0.4548], ["N", 0.8333, 0.5, 0.4548], ["N", 0.0, 0.8333, 0.4548], ["N", 1.0, 0.3333, 0.4548], ["Ga", 0.1667, 0.6667, 0.4147], ["Ga", 0.3333, 1.0, 0.4147], ["Ga", 0.1667, 0.1667, 0.4147], ["Ga", 0.3333, 0.5, 0.4147], ["Ga", 0.5, 0.8333, 0.4147], ["Ga", 0.5, 0.3333, 0.4147], ["Ga", 0.6667, 0.6667, 0.4147], ["Ga", 0.8333, 1.0, 0.4147], ["Ga", 0.6667, 0.1667, 0.4147], ["Ga", 0.8333, 0.5, 0.4147], ["Ga", 0.0, 0.8333, 0.4147], ["Ga", 1.0, 0.3333, 0.4147], ["N", 0.0, 0.5, 0.4016], ["N", 0.1667, 0.8333, 0.4016], ["N", 0.0, 0.0, 0.4016], ["N", 0.1667, 0.3333, 0.4016], ["N", 0.3333, 0.6667, 0.4016], ["N", 0.3333, 0.1667, 0.4016], ["N", 0.5, 0.5, 0.4016], ["N", 0.6667, 0.8333, 0.4016], ["N", 0.5, 0.0, 0.4016], ["N", 0.6667, 0.3333, 0.4016], ["N", 0.8333, 0.6667, 0.4016], ["N", 0.8333, 0.1667, 0.4016], ["Ga", 0.0, 0.5, 0.3616], ["Ga", 0.1667, 0.8333, 0.3616], ["Ga", 0.0, 0.0, 0.3616], ["Ga", 0.1667, 0.3333, 0.3616], ["Ga", 0.3333, 0.6667, 0.3616], ["Ga", 0.3333, 0.1667, 0.3616], ["Ga", 0.5, 0.5, 0.3616], ["Ga", 0.6667, 0.8333, 0.3616], ["Ga", 0.5, 0.0, 0.3616], ["Ga", 0.6667, 0.3333, 0.3616], ["Ga", 0.8333, 0.6667, 0.3616], ["Ga", 0.8333, 0.1667, 0.3616], ["N", 0.1667, 0.6667, 0.3485], ["N", 0.3333, 1.0, 0.3485], ["N", 0.1667, 0.1667, 0.3485], ["N", 0.3333, 0.5, 0.3485], ["N", 0.5, 0.8333, 0.3485], ["N", 0.5, 0.3333, 0.3485], ["N", 0.6667, 0.6667, 0.3485], ["N", 0.8333, 1.0, 0.3485], ["N", 0.6667, 0.1667, 0.3485], ["N", 0.8333, 0.5, 0.3485], ["N", 0.0, 0.8333, 0.3485], ["N", 1.0, 0.3333, 0.3485], ["H", 0.3333, 1.0, 0.3276], ["H", 0.1667, 0.1667, 0.3276], ["H", 0.3333, 0.5, 0.3276], ["H", 0.5, 0.8333, 0.3276], ["H", 0.6667, 0.6667, 0.3276], ["H", 0.6667, 0.1667, 0.3276], ["H", 0.8333, 0.5, 0.3276], ["H", 0.0, 0.8333, 0.3276], ["H", 1.0, 0.3333, 0.3276], ["Ga", 0.0037, 0.5051, 0.9979], ["Ga", 0.168, 0.8351, 0.0067], ["Ga", 0.0063, 0.0086, 0.9966], ["Ga", 0.1759, 0.3561, 0.0006], ["Ga", 0.3257, 0.6475, 0.0008], ["Ga", 0.339, 0.1728, 0.9992], ["Ga", 0.5019, 0.5006, 0.0013], ["Ga", 0.6639, 0.8325, 0.9995], ["Ga", 0.5055, 0.0024, 0.9989], ["Ga", 0.6726, 0.3372, 0.0019], ["Ga", 0.8273, 0.668, 0.999], ["Ga", 0.8351, 0.1643, 0.9975], ["N", 0.1678, 0.6687, 0.0136], ["N", 0.3369, 0.0023, 0.0129], ["N", 0.172, 0.1777, 0.011], ["N", 0.3428, 0.5003, 0.0174], ["N", 0.4928, 0.8285, 0.0115], ["N", 0.5045, 0.3344, 0.0138], ["N", 0.6687, 0.6717, 0.014], ["N", 0.8352, 0.9987, 0.012], ["N", 0.672, 0.168, 0.0132], ["N", 0.8366, 0.5069, 0.0133], ["N", 0.9997, 0.8369, 0.0113], ["N", 0.996, 0.3337, 0.012], ["Ga", 0.1665, 0.6649, 0.0537], ["Ga", 0.3362, 0.0023, 0.0534], ["Ga", 0.1676, 0.169, 0.0518], ["Ga", 0.3345, 0.4996, 0.0552], ["Ga", 0.4989, 0.8323, 0.0522], ["Ga", 0.5005, 0.334, 0.0532], ["Ga", 0.6665, 0.6673, 0.0532], ["Ga", 0.8336, 0.0, 0.0521], ["Ga", 0.6684, 0.1672, 0.0528], ["Ga", 0.8339, 0.5012, 0.0528], ["Ga", 0.9971, 0.8337, 0.0529], ["Ga", 0.9984, 0.3327, 0.0522], ["N", 0.0, 0.5, 0.0662], ["N", 0.1667, 0.8333, 0.0662], ["N", 0.0, 0.0, 0.0662], ["N", 0.1667, 0.3333, 0.0662], ["N", 0.3333, 0.6667, 0.0662], ["N", 0.3333, 0.1667, 0.0662], ["N", 0.5, 0.5, 0.0662], ["N", 0.6667, 0.8333, 0.0662], ["N", 0.5, 0.0, 0.0662], ["N", 0.6667, 0.3333, 0.0662], ["N", 0.8333, 0.6667, 0.0662], ["N", 0.8333, 0.1667, 0.0662], ["Ga", 0.0, 0.5, 0.1063], ["Ga", 0.1667, 0.8333, 0.1063], ["Ga", 0.0, 0.0, 0.1063], ["Ga", 0.1667, 0.3333, 0.1063], ["Ga", 0.3333, 0.6667, 0.1063], ["Ga", 0.3333, 0.1667, 0.1063], ["Ga", 0.5, 0.5, 0.1063], ["Ga", 0.6667, 0.8333, 0.1063], ["Ga", 0.5, 0.0, 0.1063], ["Ga", 0.6667, 0.3333, 0.1063], ["Ga", 0.8333, 0.6667, 0.1063], ["Ga", 0.8333, 0.1667, 0.1063], ["N", 0.1667, 0.6667, 0.1194], ["N", 0.3333, 1.0, 0.1194], ["N", 0.1667, 0.1667, 0.1194], ["N", 0.3333, 0.5, 0.1194], ["N", 0.5, 0.8333, 0.1194], ["N", 0.5, 0.3333, 0.1194], ["N", 0.6667, 0.6667, 0.1194], ["N", 0.8333, 1.0, 0.1194], ["N", 0.6667, 0.1667, 0.1194], ["N", 0.8333, 0.5, 0.1194], ["N", 0.0, 0.8333, 0.1194], ["N", 1.0, 0.3333, 0.1194], ["Ga", 0.1667, 0.6667, 0.1594], ["Ga", 0.3333, 1.0, 0.1594], ["Ga", 0.1667, 0.1667, 0.1594], ["Ga", 0.3333, 0.5, 0.1594], ["Ga", 0.5, 0.8333, 0.1594], ["Ga", 0.5, 0.3333, 0.1594], ["Ga", 0.6667, 0.6667, 0.1594], ["Ga", 0.8333, 1.0, 0.1594], ["Ga", 0.6667, 0.1667, 0.1594], ["Ga", 0.8333, 0.5, 0.1594], ["Ga", 0.0, 0.8333, 0.1594], ["Ga", 1.0, 0.3333, 0.1594], ["N", 0.0, 0.5, 0.1725], ["N", 0.1667, 0.8333, 0.1725], ["N", 0.0, 0.0, 0.1725], ["N", 0.1667, 0.3333, 0.1725], ["N", 0.3333, 0.6667, 0.1725], ["N", 0.3333, 0.1667, 0.1725], ["N", 0.5, 0.5, 0.1725], ["N", 0.6667, 0.8333, 0.1725], ["N", 0.5, 0.0, 0.1725], ["N", 0.6667, 0.3333, 0.1725], ["N", 0.8333, 0.6667, 0.1725], ["N", 0.8333, 0.1667, 0.1725], ["Ga", 0.0, 0.5, 0.2126], ["Ga", 0.1667, 0.8333, 0.2126], ["Ga", 0.0, 0.0, 0.2126], ["Ga", 0.1667, 0.3333, 0.2126], ["Ga", 0.3333, 0.6667, 0.2126], ["Ga", 0.3333, 0.1667, 0.2126], ["Ga", 0.5, 0.5, 0.2126], ["Ga", 0.6667, 0.8333, 0.2126], ["Ga", 0.5, 0.0, 0.2126], ["Ga", 0.6667, 0.3333, 0.2126], ["Ga", 0.8333, 0.6667, 0.2126], ["Ga", 0.8333, 0.1667, 0.2126], ["N", 0.1667, 0.6667, 0.2257], ["N", 0.3333, 1.0, 0.2257], ["N", 0.1667, 0.1667, 0.2257], ["N", 0.3333, 0.5, 0.2257], ["N", 0.5, 0.8333, 0.2257], ["N", 0.5, 0.3333, 0.2257], ["N", 0.6667, 0.6667, 0.2257], ["N", 0.8333, 1.0, 0.2257], ["N", 0.6667, 0.1667, 0.2257], ["N", 0.8333, 0.5, 0.2257], ["N", 0.0, 0.8333, 0.2257], ["N", 1.0, 0.3333, 0.2257], ["H", 0.3333, 1.0, 0.2466], ["H", 0.1667, 0.1667, 0.2466], ["H", 0.3333, 0.5, 0.2466], ["H", 0.5, 0.8333, 0.2466], ["H", 0.6667, 0.6667, 0.2466], ["H", 0.6667, 0.1667, 0.2466], ["H", 0.8333, 0.5, 0.2466], ["H", 0.0, 0.8333, 0.2466], ["H", 1.0, 0.3333, 0.2466], ["Al", 0.8289, 0.7487, 0.8318], ["O", 0.0469, 0.5199, 0.7668], ["O", 0.298, 0.9466, 0.9004], ["O", 0.5781, 0.9723, 0.9127], ["O", 0.3428, 0.6639, 0.6114], ["Al", 0.9549, 0.0905, 0.9379], ["O", 0.9608, 0.7159, 0.7529], ["O", 0.3729, 0.1178, 0.6952], ["O", 0.9867, 0.7405, 0.821], ["O", 0.6073, 0.0997, 0.7119], ["Ca", 0.0296, 0.2276, 0.7139], ["Al", 0.0544, 0.6321, 0.7422], ["Al", 0.92, 0.7907, 0.7235], ["O", 0.2192, 0.4558, 0.7964], ["O", 0.2902, 0.239, 0.7814], ["O", 0.3437, 0.5985, 0.7038], ["O", 0.2622, 0.2952, 0.7109], ["O", 0.9423, 0.9606, 0.7054], ["Al", 0.5775, 0.4409, 0.8225], ["O", 0.9985, 0.1301, 0.8077], ["Al", 0.4869, 0.0465, 0.8984], ["O", 0.8243, 0.0808, 0.7341], ["O", 0.7905, 0.382, 0.8682], ["O", 0.3025, 0.6902, 0.9064], ["O", 0.8384, 0.6712, 0.6948], ["O", 0.4983, 0.5167, 0.6102], ["O", 0.6492, 0.4757, 0.6484], ["Al", 0.6776, 0.9827, 0.9414], ["O", 0.1435, 0.299, 0.6147], ["O", 0.1602, 0.6654, 0.6695], ["Al", 0.2779, 0.9343, 0.7147], ["Ca", 0.3227, 0.8287, 0.6388], ["O", 0.7985, 0.7654, 0.7968], ["O", 0.5751, 0.3491, 0.7917], ["Al", 0.1747, 0.5879, 0.7913], ["O", 0.4841, 0.5183, 0.9656], ["Ca", 0.6123, 0.7305, 0.7727], ["O", 0.1002, 0.2051, 0.9175], ["O", 0.7053, 0.5818, 0.843], ["Ca", 0.241, 0.1021, 0.9259], ["O", 0.7729, 0.6419, 0.9611], ["Al", 0.1362, 0.1026, 0.7981], ["O", 0.0516, 0.6497, 0.8777], ["O", 0.6431, 0.8257, 0.6107], ["O", 0.9767, 0.5473, 0.9627], ["Al", 0.7338, 0.9688, 0.6344], ["Al", 0.4182, 0.1965, 0.7685], ["Ca", 0.6908, 0.9082, 0.8791], ["Al", 0.6387, 0.141, 0.6243], ["O", 0.4835, 0.3008, 0.7375], ["O", 0.7682, 0.7863, 0.7391], ["O", 0.3535, 0.3193, 0.6554], ["Al", 0.8146, 0.5124, 0.9491], ["O", 0.4331, 0.5115, 0.7557], ["Al", 0.4158, 0.6236, 0.8953], ["O", 0.5488, 0.081, 0.8646], ["O", 0.8696, 0.9026, 0.8505], ["Al", 0.9787, 0.9439, 0.6709], ["O", 0.5585, 0.9261, 0.7613], ["O", 0.5118, 0.2, 0.9153], ["Al", 0.4232, 0.4191, 0.7265], ["O", 0.4965, 0.7166, 0.8658], ["Al", 0.4846, 0.3775, 0.6313], ["O", 0.134, 0.1037, 0.6633], ["Al", 0.7798, 0.9211, 0.7198], ["Ca", 0.3507, 0.0432, 0.8386], ["O", 0.1607, 0.8184, 0.6098], ["Al", 0.6396, 0.2322, 0.7924], ["Ca", 0.9732, 0.3119, 0.8186], ["O", 0.8471, 0.9475, 0.6532], ["O", 0.3761, 0.1597, 0.9634], ["O", 0.0217, 0.2162, 0.8605], ["O", 0.5595, 0.6271, 0.9137], ["Al", 0.8116, 0.4963, 0.629], ["O", 0.8577, 0.6654, 0.6108], ["Al", 0.0086, 0.6864, 0.6811], ["Al", 0.6874, 0.5176, 0.6843], ["O", 0.4549, 0.0832, 0.7929], ["O", 0.8405, 0.1303, 0.96], ["O", 0.5478, 0.5313, 0.7001], ["Al", 0.866, 0.4057, 0.6914], ["Ca", 0.0763, 0.4446, 0.6456], ["O", 0.2968, 0.7654, 0.7883], ["Al", 0.5647, 0.9682, 0.6878], ["O", 0.6851, 0.3618, 0.6972], ["O", 0.9818, 0.5531, 0.7106], ["Al", 0.2664, 0.6965, 0.699], ["O", 0.8224, 0.5149, 0.9142], ["Al", 0.0084, 0.073, 0.842], ["O", 0.9509, 0.4753, 0.6122], ["Al", 0.0153, 0.8257, 0.6211], ["Ca", 0.1434, 0.538, 0.9356], ["Al", 0.3489, 0.423, 0.7856], ["O", 0.0961, 0.9593, 0.7788], ["O", 0.2069, 0.5037, 0.9753], ["O", 0.7809, 0.1207, 0.6122], ["O", 0.0957, 0.8496, 0.705], ["Al", 0.4954, 0.6667, 0.6233], ["O", 0.169, 0.0794, 0.8334], ["Ca", 0.6371, 0.4679, 0.8851], ["Al", 0.5093, 0.6668, 0.6909], ["O", 0.6927, 0.2292, 0.7597], ["Al", 0.6161, 0.6557, 0.9478], ["O", 0.4658, 0.5032, 0.8128], ["O", 0.5055, 0.7014, 0.6569], ["O", 0.3643, 0.0253, 0.746], ["O", 0.039, 0.0272, 0.9598], ["Al", 0.238, 0.7785, 0.886], ["O", 0.7354, 0.2344, 0.8201], ["O", 0.3542, 0.2171, 0.6113], ["O", 0.8092, 0.9738, 0.9197], ["O", 0.2595, 0.8175, 0.8505], ["O", 0.0573, 0.0019, 0.6109], ["Al", 0.5377, 0.1889, 0.9499], ["O", 0.6811, 0.3464, 0.9632], ["O", 0.6219, 0.8533, 0.7006], ["Al", 0.1052, 0.3152, 0.89], ["O", 0.533, 0.3033, 0.8466], ["O", 0.2287, 0.7545, 0.7299], ["O", 0.4834, 0.0147, 0.61], ["Al", 0.402, 0.9222, 0.7717], ["Al", 0.0888, 0.6904, 0.8409], ["O", 0.9454, 0.3109, 0.6827], ["O", 0.6689, 0.3137, 0.6139], ["O", 0.8896, 0.514, 0.6617], ["Al", 0.9223, 0.4801, 0.8904], ["Al", 0.963, 0.7933, 0.7855], ["O", 0.2819, 0.4516, 0.884], ["O", 0.0135, 0.3991, 0.9023], ["Al", 0.5389, 0.2154, 0.7143], ["O", 0.6408, 0.8216, 0.9615], ["O", 0.5562, 0.0435, 0.9623], ["Al", 0.659, 0.2465, 0.851], ["Ca", 0.3303, 0.5626, 0.8398], ["O", 0.381, 0.8805, 0.6888], ["O", 0.1013, 0.5555, 0.8253], ["Al", 0.6758, 0.0824, 0.7448], ["Al", 0.1921, 0.1815, 0.6295], ["O", 0.0129, 0.816, 0.656], ["Al", 0.2863, 0.2075, 0.6837], ["O", 0.6296, 0.032, 0.654]]}, "definitions": "The barrier for holes is the channel's valence edge less the insulator's, and that for electrons is the insulator's conduction edge less the channel's. By our own rule, the glass's valence edge passes over one filled level for every 20 anions, which in oxides usually puts it 0.2 to 0.7 eV under the highest, and with nitrogen can put it further. Its conduction edge passes over up to as many empty levels that are spread over fewer than ten atoms.", "run_times": ["r²SCAN and HSE06 on the channel's crystal (4 atoms): 11 s on 16 vCPUs (Intel Xeon).", "melt, quench and vibrations of the glass with PET-MAD, 6 runs (120 atoms): 2,624 to 3,227 s each on 4 vCPUs (AMD EPYC).", "r²SCAN relaxation of the glass in the DFT code, 6 runs (120 atoms): 98 to 275 s each on 16 vCPUs (AMD EPYC).", "levels of the glass in the DFT code, once with HSE06 and twice with dielectric-dependent PBE0, 6 runs (120 atoms): 168 to 495 s each on 16 vCPUs (AMD EPYC, Intel Xeon).", "melt and quench of the insulator on the channel with PET-MAD, 10 runs (309 atoms): 784 to 3,010 s each on 16 vCPUs (AMD EPYC, Intel Xeon).", "r²SCAN relaxation of the stack in the DFT code, 10 runs (399 atoms): 341 to 1,289 s each on 16 vCPUs (AMD EPYC, Intel Xeon)."]}